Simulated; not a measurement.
{"formula": "Ba2AlNpS6", "space_group": "Fm-3m", "property": "Bader charges", "method": {"name": "r²SCAN, with Bader's analysis of the density", "program": "our DFT code", "known_error": "In our tests on over 100 crystals, our DFT code's and VASP's mean charges of an element differed by 0.01 e in the median, and by about 0.3 e at most, in perchlorates, where our DFT code's match a calculation with all the electrons."}, "notes": ["A Bader charge is not an oxidation state: in a salt it's usually smaller, and in an alloy it also counts how the atoms share the space.", "Our own script averages the atoms' charges, and gives any maximum of the density on a bond between two like atoms of a non-metal or metalloid to those atoms.", "Electrons between the atoms, as in an electride, count as an atom's unless the density has a maximum there.", "The values leave out spin–orbit coupling.", "The remaining notes are on the crystal's structure and ground state.", "A partly filled 5f shell has several states in r²SCAN, and a calculation can end in one that is up to 0.1 eV per atom above the lowest, with another gap and another ranking of the magnetic orders.", "The ground state's moments on neptunium are the spins alone, without the orbital moments that spin–orbit coupling brings. The real moments on neptunium, and their order, may be quite different, or they may vanish.", "r²SCAN puts the filled 5f levels of neptunium too high and the empty ones too low, which can close a gap, and then makes its magnetic order unreliable.", "r²SCAN can give a metal moments that are too large, or that the real one lacks, and can choose the wrong order."], "structure": {"cell": {"a": 9.92}, "sites": [["Ba", "8c", 0.25, 0.25, 0.25], ["Al", "4a", 0, 0, 0], ["Np", "4b", 0.5, 0.5, 0.5], ["S", "24e", 0.2411, 0, 0]], "relaxed_in": "r²SCAN", "starting_structure": "a calculated one from the Alexandria database"}, "values": {"mean_charges_e": {"Ba": 1.57, "Al": 2.38, "Np": 1.98, "S": -1.25}, "mean_basin_volumes_Å3": {"Ba": 27.2, "Al": 4.5, "Np": 17.4, "S": 28.0}}, "ground_state": {"method": "r²SCAN", "program": "our DFT code", "energy_above_hull_meV_per_atom": 126, "magnetic_order": "ferromagnetic"}, "run_times": {"this_property": ["Our DFT code, r²SCAN single point with Bader charges (10 atoms, 8×8×8 k-mesh, spin-polarised): 63 s on 4 vCPUs (Intel Xeon)."]}}